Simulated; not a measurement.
{"formula": "Ti4O7", "space_group": "C2/m", "property": "magnetic ordering temperature, exchange couplings and magnons", "method": {"name": "r²SCAN+U (U = 1.4 eV on Ti) fit to collinear orders' energies, with a classical Monte Carlo", "program": "The DFT code and UppASD 6.0.2", "known_error": "On oxides and fluorides with a U it was mostly too low, and came within a quarter of the measured ordering temperature for 7 of 9 in our first test but only 1 of 11 in a second, where it gave 0.1 to 2 times the measured one, and it was far too high for a ferromagnetic iodide."}, "notes": ["The couplings are from the energies of collinear orders, with the relaxed crystal held. 19 runs were made, in cells of up to 22 atoms. The k-meshes have 36 to 75 points.", "The magnons are from linear spin-wave theory without anisotropy.", "The Curie–Weiss temperature is much rougher than an ordering temperature, and can have the wrong sign where couplings compete.", "A coupling's neighbours are the number of such pairs that an atom of its first site has, on average.", "With the same couplings, quantum spins S would have mean-field and Curie–Weiss temperatures (S + 1)/S times as large as these classical ones.", "With a U the couplings and magnons may still be too strong. Classical spins order too low, which can hide that in the temperature.", "An element's sites are numbered as they come in the structure.", "The remaining notes are on the crystal's structure and ground state.", "r²SCAN+U can choose the wrong magnetic order, or give one to a crystal that really has none.", "A U can give moments to a compound with one d electron that really has none, as it does the metal SrVO₃, and VO₂, whose ions really pair."], "values": {"neel_temperature_K": 16, "mean_field_temperature_K": 29, "curie_weiss_temperature_K": -27, "model_keeps_the_order": true, "magnon_bandwidth_meV": 17, "fastest_magnon_speed_km_per_s": 7.1, "slowest_magnon_speed_km_per_s": 1.6, "mean_spins_with_what_they_induce_μB": {"Ti1": 1.0}, "chief_couplings": [{"pair": "Ti1–Ti1", "distance_Å": 3.32, "neighbours": 1, "spins": "opposed", "J_meV": -2.89}, {"pair": "Ti1–Ti1", "distance_Å": 3.32, "neighbours": 2, "spins": "opposed", "J_meV": -1.62}, {"pair": "Ti1–Ti1", "distance_Å": 5.11, "neighbours": 2, "spins": "parallel", "J_meV": -0.05}, {"pair": "Ti1–Ti1", "distance_Å": 5.42, "neighbours": 4, "spins": "parallel", "J_meV": 0.1}, {"pair": "Ti1–Ti1", "distance_Å": 5.54, "neighbours": 1, "spins": "opposed", "J_meV": -0.95}, {"pair": "Ti1–Ti1", "distance_Å": 5.64, "neighbours": 2, "spins": "opposed", "J_meV": -0.13}, {"pair": "Ti1–Ti1", "distance_Å": 6.08, "neighbours": 2, "spins": "opposed", "J_meV": 0.02}, {"pair": "Ti1–Ti1", "distance_Å": 6.26, "neighbours": 2, "spins": "parallel", "J_meV": -0.05}, {"pair": "Ti1–Ti1", "distance_Å": 7.08, "neighbours": 4, "spins": "parallel", "J_meV": 0.04}, {"pair": "Ti1–Ti1", "distance_Å": 7.39, "neighbours": 2, "spins": "parallel", "J_meV": -0.05}]}, "measured": ["Measured on Ti4O7 (P-1): Curie-Weiss temperature -28.84 K (single crystal, Curie-Weiss fit above the transition up to 500 K, with temperature-independent term, magnetic susceptibility).", "Measured on Ti4O7 (P-1): Curie-Weiss temperature -28.84 K (single crystal, Curie-Weiss fit with temperature-independent term, above the transition up to 500 K, magnetic susceptibility)."], "structure": {"cell": {"a": 6.264, "b": 8.854, "c": 5.105, "beta": 99.63}, "sites": [["Ti", "4g", 0, 0.313, 0], ["Ti", "4i", 0.2576, 0, 0.392], ["O", "2c", 0, 0, 0.5], ["O", "4i", 0.4313, 0, 0.7355], ["O", "8j", 0.2308, 0.1732, 0.1913]], "relaxed_in": "r²SCAN+U (U = 1.4 eV on Ti)", "starting_structure": "a calculated one from the Alexandria database"}, "ground_state": {"method": "r²SCAN+U", "program": "dft", "energy_above_hull_meV_per_atom": 43, "magnetic_order": "antiferromagnetic"}, "notes_on_the_results": {"notes": ["They are fitted to E = −Σ J e·e over pairs of unit vectors, so a positive J favours parallel spins. There are 10 couplings, out to 7.4 Å, which take in those of longer bonds. The fit has no separate term for 2 bonds within that reach, the shortest at 6.52 Å, so their couplings are either missing or taken in by others. The fit misses the energies by 0.01 meV per spin, where those energies span 7.3 meV per spin.", "All of one atom's couplings add up to: Ti1 +7.56 meV. In such a sum each counts as positive where it favours this order. In the model, parallel spins lie 7.3 meV per spin above this order, with the structure held.", "In the model this order is stable against every small turn, so no spiral, canting or other order lies lower.", "The remaining notes are on the crystal's structure and ground state.", "Another structure of this formula, one from the Materials Project in space group P1, lies 39 meV per atom below the crystal."]}, "run_times": {"this_property": ["r²SCAN+U single point, 10 runs (spin-polarised): from 11 s (11 atoms, 75 k-points) to 35 s (22 atoms, 36 k-points) on 4 vCPUs (AMD EPYC), summing to 3.8 min.", "r²SCAN+U single point, 9 runs (22 atoms, spin-polarised): from 8 s to 14 s (both of those: 40 k-points) on 16 vCPUs (AMD EPYC), summing to 1.7 min.", "UppASD, classical Heisenberg Monte Carlo temperature scan with the model's ground state and spin waves (2 spins and 22 couplings per cell, supercells of some thousands of spins): 20 s on 16 vCPUs (Intel Xeon).", "Together these used 47 vCPU-minutes."]}}